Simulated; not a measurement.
{"film": "amorphous TeO₂", "guest": "Al", "method": "Plane-wave PAW DFT in our DFT code, at Γ, in fixed periodic cells with one added atom of the guest. Many starts were proposed by a learned potential, and r²SCAN found every structure here, with a cutoff of 330 eV, coarse grids and a held total spin. Energies are single points at those structures, with a free spin and the program's search for lower electronic states, in r²SCAN, r²SCAN+rVV10 and PBEsol at 570 eV, and in HSE06 and DD-PBE0 at 510 eV. (The cutoffs are smooth, and the program's warnings quote their upper ends, 10% higher.) Another method may prefer another site, spin or path than r²SCAN's. DD-PBE0 is PBE0 with 1/ε∞ of exact exchange, here 0.22. A full shell with a wide gap was tested for a magnetic state only in r²SCAN. There is no spin–orbit coupling, and no thermal or zero-point term. A cell's highest filled and lowest empty Kohn–Sham levels are given where they lie at the guest, shifted for its images, which can put them outside the gap.", "cells": "The film is modelled by 6 periodic cells, with no surface, which were chosen from 8 for a low energy and a wide gap. First the learned potential PET-MAD-S 1.6 quenched them from the melt at a median rate of about 50 K/ps, with springs to keep hot anions from pairing. r²SCAN, in an earlier build of our DFT code, then aged each by keeping whichever of over 100 local disturbances lowered it, and r²SCAN+rVV10 relaxed it to zero stress. This record uses 2 of them.", "check_against_measurements": "We found no measured energy of solution or charge level to check these against. Ten ions' bonds in silica, two silicate glasses and As₂Se₃ were a mean of 3.7% from those in X-ray absorption, and mostly too long, which missed our mark of 3%. The measured ions have compensating charges nearby, which these lack, and six are in a glass of another composition.", "known_errors": "Cells scatter by a median 0.14 eV, and in 10 trials another seed's first search moved the stablest energy by a mean of 0.15 eV (each about 6% of a typical one), and at worst by 0.65 eV. In cells four times as large, 9 energies at charge +1 moved by a mean of 0.02 eV (about 1%), 16 at +2 by 0.10 eV (2%), and 10 at higher charges by 0.25 eV (5%), and at worst by 0.53 eV. About a tenth of charged sites have a potential that is centred away from the guest, and can be further off. VASP's r²SCAN, at the same structures, differed from 21 energies of solution by a mean of 0.04 eV (1.5%). A search twice as hard found a site over 0.1 eV lower for 16 of 81 charges, and ended that much higher for 3. Real films have rarer and deeper sites, and other defects, than a few small cells do, and their density may differ.", "film_alone": {"atoms_in_a_cell": {"O": 68, "Te": 34}, "density_g_per_cm3": 5.61, "r²SCAN_permittivity_at_Γ_as_a_median_of_three_cells": {"static": 24.56, "optical": 4.49}, "gap_at_Γ_eV": {"r²SCAN": 3.12, "r²SCAN+rVV10": 3.09, "PBEsol": 2.74, "HSE06": 3.91, "DD-PBE0": 4.42}}, "definitions": "An energy of solution is that of moving one atom from its own crystal (fcc Al, relaxed in each semilocal method on a dense mesh), or from the vacuum, to the lowest site found in a cell. Any electrons go to or from the middle of that method's gap. A real contact sets another Fermi level, and each eV higher adds the charge × 1 eV, so a negative energy needn't mean that the metal dissolves. A charge is the whole cell's, and needn't be the guest's oxidation state. Its images are corrected by Kumagai and Oba's scheme. Charges from 0 to +3 were tried. A learned potential relaxed over 100 starts in a cell, in its voids and its bonds, and at each charge r²SCAN relaxed the lowest few and some others. In cell 1 r²SCAN also started from low sites found there for Co, Li and Mo. In cell 2 r²SCAN also started from low sites found there for Mo, Ni and Co. The guest replaces no atom, so a slow reaction with the film could end lower. A charge has values only if r²SCAN leaves no loose electron, hole or spin in the film in at least half of the cells, though the film's own bonds may take up or give a pair of electrons. A level under 0 or over the gap lies in a band. Two of the film's atoms count as bonded up to 0.33 Å over their covalent radii's sum, unless both are Si, Ge, B or P and they share two or more N, O or C neighbours. A bond is listed as broken or made only if their distance also changes by over 0.5 Å, and a metal's contacts with metals, Si or Ge aren't listed.", "stablest_charge_at_mid-gap": {"r²SCAN": "+3", "r²SCAN+rVV10": "+3", "PBEsol": "+3", "HSE06": "+3", "DD-PBE0": "+3"}, "its_mean_energy_of_solution_eV": {"from_its_crystal": {"r²SCAN": -5.31, "r²SCAN+rVV10": -5.44, "PBEsol": -5.07}, "from_the_free_atom": {"r²SCAN": -8.89, "r²SCAN+rVV10": -9.18, "PBEsol": -8.88, "HSE06": -9.05, "DD-PBE0": -8.94}}, "references'_moments_μB": {"the_free_atom": 1.0}, "mean_charge_levels_over_the_valence_edge_eV": {"r²SCAN": {"+3/+1": 1.75}, "r²SCAN+rVV10": {"+3/+1": 1.74}, "PBEsol": {"+3/+1": 1.6}, "HSE06": {"+3/+1": 2.31}, "DD-PBE0": {"+3/+1": 2.55}}, "methods_agree_on": {"the_stablest_charge": true, "the_sign_from_its_crystal": true, "the_sign_from_the_free_atom": true}, "by_charge": {"+1": {"mean_from_its_crystal_eV": {"r²SCAN": -4.92, "r²SCAN+rVV10": -5.05, "PBEsol": -4.61}, "mean_from_the_free_atom_eV": {"r²SCAN": -8.51, "r²SCAN+rVV10": -8.79, "PBEsol": -8.41, "HSE06": -8.33, "DD-PBE0": -8.26}, "r²SCAN_lowest_sites": {"cell 1": {"from_its_crystal_eV": -5.32, "charge_correction_in_that_eV": 0.08, "film's_bonds_changed": {"broken": {"Te–O": 24}, "made": {"Te–O": 26}}, "neighbours_Å": "O 1.76, O 1.78, O 1.83, O 1.85, O 2.01", "guest's_Bader_charge_e": 2.58, "cell's_moment_μB": 0, "atoms_within_3.6_Å_of_the_guest_xyz": "O 0.20 -1.08 -1.37; O 0.94 -0.51 1.42; O -1.12 1.44 0.13; O 1.41 1.09 -0.52; O -1.63 -0.90 0.75; Te -2.58 0.67 1.14; Te -1.28 -2.16 -1.75; Te 0.06 -0.88 3.08; O -1.10 0.72 2.93; Te 3.18 0.46 -0.29; Te 1.42 2.24 1.85; O -0.44 -3.47 -0.42"}, "cell 2": {"from_its_crystal_eV": -4.53, "charge_correction_in_that_eV": 0.13, "film's_bonds_changed": {"broken": {"Te–O": 16}, "made": {"Te–O": 14}}, "neighbours_Å": "O 1.75, O 1.76, O 1.77, O 1.77", "guest's_Bader_charge_e": 2.59, "cell's_moment_μB": 0, "atoms_within_3.6_Å_of_the_guest_xyz": "O -1.13 1.31 -0.26; O 0.03 -1.03 -1.43; O 1.56 0.84 0.11; O -0.24 -0.72 1.61; O -2.48 -1.26 0.05; Te 2.04 1.67 1.74; Te -1.18 -1.10 -2.85; Te -2.96 1.30 -0.64; Te -1.53 -1.97 2.25; O 2.20 -2.58 0.35; O -2.35 0.30 -2.46; O 0.65 3.15 1.19"}}}, "+3": {"mean_from_its_crystal_eV": {"r²SCAN": -5.31, "r²SCAN+rVV10": -5.44, "PBEsol": -5.07}, "mean_from_the_free_atom_eV": {"r²SCAN": -8.89, "r²SCAN+rVV10": -9.18, "PBEsol": -8.88, "HSE06": -9.05, "DD-PBE0": -8.94}, "r²SCAN_lowest_sites": {"cell 1": {"from_its_crystal_eV": -5.63, "charge_correction_in_that_eV": 0.32, "film's_bonds_changed": {"broken": {"Te–O": 26}, "made": {"Te–O": 25}}, "neighbours_Å": "O 1.77, O 1.78, O 1.82, O 1.86, O 2.04", "guest's_Bader_charge_e": 2.58, "cell's_moment_μB": 0, "atoms_within_3.6_Å_of_the_guest_xyz": "O 0.21 -1.13 -1.34; O 0.95 -0.50 1.42; O -1.16 1.40 0.08; O 1.39 1.11 -0.54; O -1.64 -0.93 0.79; Te -2.60 0.64 1.14; Te -1.36 -2.08 -1.77; Te 3.16 0.48 -0.30; O -1.05 0.75 2.94; Te 0.09 -0.85 3.10; Te 1.45 2.26 1.90; O -0.59 -3.46 -0.39; O -1.60 -0.63 -3.14"}, "cell 2": {"from_its_crystal_eV": -4.98, "charge_correction_in_that_eV": 0.64, "film's_bonds_changed": {"broken": {"Te–O": 14}, "made": {"Te–O": 13}}, "neighbours_Å": "O 1.75, O 1.75, O 1.77, O 1.78", "guest's_Bader_charge_e": 2.59, "cell's_moment_μB": 0, "atoms_within_3.6_Å_of_the_guest_xyz": "O -1.17 1.29 -0.24; O 0.06 -1.06 -1.39; O 1.54 0.87 0.14; O -0.25 -0.75 1.59; O -2.46 -1.37 0.01; Te 2.23 1.43 1.80; Te -2.97 1.16 -0.77; Te -1.09 -1.22 -2.85; Te -1.53 -2.04 2.18; O -2.26 0.22 -2.51; O 2.17 -2.72 0.22"}}}}, "charges_with_no_value": {"0": "In r²SCAN much of the spin lies in the film, away from the guest, in most or all of the cells.", "+2": "In r²SCAN much of the spin lies in the film, away from the guest, in most or all of the cells."}, "run_times": ["the guest's starting places, by geometry alone, 2 runs: 4 to 5 s each on 4 vCPUs (AMD EPYC).", "relaxations with a learned potential, and not DFT, 16 runs (103 atoms): 6 to 22 s each on one shared H100.", "relaxations at each charge, in r²SCAN at the searches' cutoff, in our DFT code, 2 runs (103 atoms): 1,077 to 1,198 s each on 8 vCPUs (AMD EPYC).", "relaxations at each charge, in r²SCAN at the searches' cutoff, in our DFT code, 6 runs (103 atoms): 139 to 441 s each on 4 vCPUs (AMD EPYC, AMD EPYC 9755, Intel Xeon).", "single points in r²SCAN, then r²SCAN+rVV10, then PBEsol, with the search for lower states, in our DFT code, 6 runs (102 to 103 atoms): 59 to 117 s each on 8 vCPUs (AMD EPYC, AMD EPYC 9755).", "single points in HSE06, then DD-PBE0, with the search for lower states, in our DFT code, 2 runs (102 atoms): 13 to 18 s each on one H200.", "relaxations of the film with the guest taken out, in r²SCAN at the searches' cutoff, in our DFT code, 2 runs (102 atoms): 636 to 1,288 s each on 4 vCPUs (Intel Xeon).", "single points in r²SCAN, with the search for lower states, in our DFT code, 2 runs (102 atoms): 110 to 130 s each on 8 vCPUs (AMD EPYC).", "single points in HSE06, then DD-PBE0, with the search for lower states, in our DFT code, 2 runs (103 atoms): 17 to 21 s each on one H100.", "single points in HSE06, then DD-PBE0, with the search for lower states, in our DFT code, 2 runs (103 atoms): 300 to 391 s each on 16 vCPUs (AMD EPYC 9755).", "the free atom in r²SCAN, in our DFT code (1 atoms): 227 s on 8 vCPUs (AMD EPYC).", "the free atom in r²SCAN+rVV10, in our DFT code (1 atoms): 298 s on 8 vCPUs (AMD EPYC).", "the free atom in PBEsol, in our DFT code (1 atoms): 52 s on 8 vCPUs (AMD EPYC).", "the free atom in HSE06, in our DFT code (1 atoms): 107 s on 8 vCPUs (AMD EPYC).", "the free atom in DD-PBE0, in our DFT code (1 atoms): 120 s on 8 vCPUs (AMD EPYC).", "the guest's own crystal, relaxed in r²SCAN, in our DFT code (1 atoms): 9 s on 8 vCPUs (AMD EPYC).", "the guest's own crystal, relaxed in r²SCAN+rVV10, in our DFT code (1 atoms): 8 s on 8 vCPUs (AMD EPYC).", "the guest's own crystal, relaxed in PBEsol, in our DFT code (1 atoms): 6 s on 8 vCPUs (AMD EPYC)."]}